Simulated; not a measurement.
{"formula": "LaSc2Zr", "space_group": "R3m", "property": "magnetic ground state among collinear orders", "method": {"name": "r²SCAN", "program": "dft", "known_error": "On metals with no moment on V to Ni or in an f shell in our tests, it told rightly whether a magnet has a net moment or is an antiferromagnet in 4 of 7, gave moments to 7 of 18 that have no magnetic order, and made weak magnets' moments several times too large. Its competing phases and elements may have used any of our builds. Put on one zero, their energies agreed within 0.13 meV per atom in nine of ten, but about one magnetic run in fifty ended in another state."}, "notes": ["The moments are spins alone, and a site's is that within a sphere whose radius is about 0.4 of its atom's shortest bond.", "A label such as Sc1 counts that element's sites, in the structure's order.", "The polarisation is averaged over about 0.1 eV."], "caution": "Some of these results are doubtful; see the notes after them.", "structure": {"cell": {"a": 3.377, "c": 32.599}, "sites": [["La", "3a", 0, 0, 0], ["Sc", "3a", 0, 0, 0.4224], ["Sc", "3a", 0, 0, 0.5754], ["Zr", "3a", 0, 0, 0.1654]], "relaxed_in": "r²SCAN", "starting_structure": "a calculated one from the Alexandria database"}, "values": {"magnetic_order": "ferrimagnetic", "kind_of_order_is_decided_in_this_method": false, "net_moment_μB_per_formula_unit": 0.01, "magnetisation_T": 0.001, "site_moments_μB": {"La": 0.05, "Sc1": -0.06}, "spin_polarisation_at_fermi_level_percent": 4, "list_of_orders": [{"order": "weak moments", "energy_meV_per_magnetic_atom": 0}, {"order": "no moments", "energy_meV_per_magnetic_atom": 1.1}]}, "ground_state": {"method": "r²SCAN", "program": "dft", "energy_above_hull_meV_per_atom": 88}, "notes_on_the_results": {"notes": ["By their coarse meshes of k-points, the list's energies can be several meV off.", "The magnetic order is undecided, since the lowest states are too close to rank with confidence. The values are for one of them. Spins are parallel out to 3.38 Å, and opposed in all of the La–Sc1 pairs at 3.50 Å and in all at 4.86 Å. DFT often gives a metal weak moments that the real one lacks, so this one's may not be real.", "This is the lowest state found from eight collinear starts. The list's distances and energies, per magnetic atom, are from rougher runs with fewer k-points, on the structure relaxed from parallel spins. With the two compared states relaxed and with the full k-points, the best other state whose large spins aren't parallel, which has no moments, lies 0.9 meV per magnetic atom higher. The atoms that count as magnetic here are all of the La and half of the Sc."]}}